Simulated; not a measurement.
{"material": "amorphous Ta₀.₉Ga₀.₁O₂.₄ on monolayer WSe₂", "family": "amorphous insulators on monolayer channels", "design": {"channel": "WSe2", "host": "Ta", "guest": "Ga", "share": 0.1, "nitrogen": 0}, "what": "one cell of amorphous Ta₀.₉Ga₀.₁O₂.₄", "formula": "Ga3Ta27O72", "method": "Quenched from the melt with the learned potential PET-MAD, which also gave the vibrations, and relaxed with its cell in r²SCAN (our DFT code). The gap with vibrations is from one snapshot, so its difference from the gap at rest is noisy. A gap is at Γ. It passes over one filled level for every 20 anions, and up to as many empty ones that are spread over fewer than ten atoms. The optical permittivity is from r²SCAN in VASP.", "check_against_measurements": {"summary": "This method failed its check, against 20 barriers for holes by photoemission on MoS₂ and WS₂ of one or more layers. A change of insulator was 1.31 eV off (root mean square), where 0.5 was allowed and predicting no change gives 1.28. The values were 1.0 eV off, and the worst, one each of TiO₂ and ZnO, 2.5 eV. Three changes of channel on silica were 0.95 eV off, against 0.57. Six conduction edges by internal photoemission were from 0.4 eV too low to 1.4 eV too high. These figures are from before hydrogen was tethered to the anions in the melt. The channel's gap, which the barrier for electrons subtracts, is unchecked, as are the density, the permittivity and the bonds.", "properties": {}}, "caveats": ["By our own rule, a cell is partly crystallised if its cations' strongest Bragg peak is over half a perfect crystal's. Glassy ones have 0.15 to 0.4 of it, and some lie between.", "The hybrid's gaps of these glasses can miss those of real films by about 2 eV either way. Silica's is 9.9 eV against a measured 8.9 (Afanas'ev and Stesmans, 2000)."], "quench_ps": 13.8, "partly_crystallised": false, "density_g_cm3": 6.329, "optical_permittivity_zz": 3.725, "gap_ev": {"r2scan": 4.005, "hse06": 5.077, "dielectric_dependent_pbe0": 6.018, "dielectric_dependent_pbe0_with_vibrations": 5.68}, "cations": {"Ga": {"anions_around": 4.0, "median_bond_angstrom": 1.819}, "Ta": {"anions_around": 5.593, "median_bond_angstrom": 1.948}}, "largest_force_left_ev_angstrom": 0.073, "structure_from_learned_potential": {"lattice_angstrom": [[11.746, 0.0, 0.0], [0.0, 11.746, 0.0], [0.0, 0.0, 11.746]], "sites_fractional": [["O", 0.2262, 0.0938, 0.4635], ["Ta", 0.4593, 0.3669, 0.5859], ["Ta", 0.5222, 0.3168, 0.3258], ["O", 0.1719, 0.8653, 0.4563], ["Ta", 0.3574, 0.7001, 0.2217], ["O", 0.3197, 0.1876, 0.8977], ["O", 0.534, 0.2465, 0.4895], ["Ta", 0.8179, 0.2169, 0.154], ["O", 0.914, 0.2596, 0.2712], ["O", 0.0632, 0.9841, 0.6212], ["Ta", 0.8256, 0.7136, 0.0309], ["O", 0.1427, 0.6697, 0.7894], ["O", 0.8738, 0.6879, 0.1748], ["O", 0.5508, 0.479, 0.8595], ["O", 0.8853, 0.8796, 0.0423], ["Ta", 0.2607, 0.5372, 0.4459], ["O", 0.7301, 0.3401, 0.1019], ["O", 0.4321, 0.7734, 0.3453], ["Ta", 0.4516, 0.7849, 0.5115], ["O", 0.3744, 0.9164, 0.5466], ["O", 0.6059, 0.4389, 0.4005], ["Ta", 0.6081, 0.2927, 0.7929], ["O", 0.4726, 0.7596, 0.1233], ["O", 0.2035, 0.9853, 0.2118], ["O", 0.5094, 0.5148, 0.6239], ["O", 0.6853, 0.6523, 0.7508], ["O", 0.9144, 0.6676, 0.3997], ["O", 0.8129, 0.5304, 0.5672], ["O", 0.3888, 0.2064, 0.3291], ["O", 0.9198, 0.0948, 0.8063], ["Ta", 0.9773, 0.1122, 0.6521], ["O", 0.5428, 0.2753, 0.9536], ["Ta", 0.2014, 0.5108, 0.732], ["O", 0.2175, 0.7655, 0.2235], ["O", 0.9624, 0.4501, 0.424], ["O", 0.6829, 0.7902, 0.0143], ["O", 0.7327, 0.0372, 0.3998], ["Ta", 0.0043, 0.7416, 0.7854], ["O", 0.0009, 0.8905, 0.843], ["Ta", 0.9366, 0.013, 0.9417], ["O", 0.1693, 0.3876, 0.4325], ["O", 0.4768, 0.7429, 0.6667], ["O", 0.3118, 0.6248, 0.0694], ["O", 0.8432, 0.8646, 0.4628], ["O", 0.9263, 0.6762, 0.907], ["Ta", 0.8722, 0.7972, 0.32], ["Ta", 0.2227, 0.9764, 0.5606], ["O", 0.2928, 0.4761, 0.6068], ["O", 0.3307, 0.4041, 0.9967], ["Ta", 0.4014, 0.2696, 0.0282], ["Ta", 0.9604, 0.5793, 0.5312], ["O", 0.5457, 0.922, 0.8575], ["Ta", 0.4032, 0.5528, 0.9689], ["O", 0.7966, 0.2919, 0.4786], ["O", 0.6102, 0.8233, 0.4995], ["Ta", 0.7194, 0.9323, 0.5455], ["O", 0.0957, 0.0351, 0.9964], ["O", 0.9524, 0.7151, 0.6397], ["Ta", 0.2666, 0.2477, 0.4169], ["O", 0.7583, 0.5652, 0.0063], ["O", 0.3372, 0.5612, 0.8196], ["O", 0.0152, 0.2187, 0.5288], ["O", 0.5328, 0.513, 0.0677], ["O", 0.7442, 0.0806, 0.1745], ["Ta", 0.7143, 0.9394, 0.1002], ["Ta", 0.238, 0.024, 0.0683], ["O", 0.4424, 0.2983, 0.7358], ["O", 0.7409, 0.8561, 0.2352], ["Ga", 0.7187, 0.4238, 0.5125], ["O", 0.485, 0.6963, 0.905], ["Ta", 0.6919, 0.1657, 0.4758], ["Ta", 0.2634, 0.2108, 0.7463], ["O", 0.9958, 0.8784, 0.2748], ["Ga", 0.674, 0.9941, 0.8091], ["Ta", 0.0126, 0.3048, 0.3975], ["Ta", 0.6603, 0.4451, 0.9936], ["O", 0.3085, 0.2592, 0.5843], ["O", 0.2769, 0.0561, 0.6993], ["O", 0.3365, 0.9158, 0.9991], ["O", 0.617, 0.0577, 0.5763], ["Ta", 0.4868, 0.8458, 0.984], ["O", 0.2048, 0.3704, 0.7955], ["O", 0.1361, 0.2271, 0.3179], ["Ta", 0.5415, 0.6207, 0.7506], ["O", 0.4758, 0.3197, 0.1683], ["O", 0.9103, 0.157, 0.042], ["O", 0.6488, 0.1455, 0.7825], ["O", 0.8332, 0.095, 0.5831], ["Ga", 0.146, 0.8729, 0.3065], ["O", 0.56, 0.9627, 0.0819], ["O", 0.6345, 0.3489, 0.6402], ["O", 0.6511, 0.2265, 0.3122], ["O", 0.7482, 0.9105, 0.7017], ["O", 0.0576, 0.5091, 0.6523], ["O", 0.3246, 0.5596, 0.2968], ["O", 0.7322, 0.361, 0.8685], ["O", 0.3857, 0.3917, 0.4307], ["O", 0.1239, 0.6077, 0.4609], ["O", 0.7617, 0.0098, 0.9446], ["O", 0.3185, 0.1532, 0.1101], ["O", 0.3483, 0.6585, 0.5055], ["O", 0.106, 0.1921, 0.7286]]}, "structure_after_r2scan": {"lattice_angstrom": [[11.094, 0.301, -0.046], [0.301, 12.346, -0.557], [-0.046, -0.557, 11.999]], "sites_fractional": [["O", 0.2723, 0.0915, 0.4641], ["Ta", 0.4653, 0.3646, 0.5908], ["Ta", 0.5364, 0.3188, 0.3062], ["O", 0.1868, 0.8973, 0.4396], ["Ta", 0.3706, 0.6959, 0.2346], ["O", 0.3044, 0.2143, 0.8921], ["O", 0.5819, 0.2963, 0.4724], ["Ta", 0.8131, 0.2095, 0.149], ["O", 0.9306, 0.2524, 0.249], ["O", 0.072, 0.0151, 0.6172], ["Ta", 0.8372, 0.7036, 0.0193], ["O", 0.158, 0.6962, 0.7612], ["O", 0.8813, 0.6841, 0.1649], ["O", 0.5552, 0.4757, 0.868], ["O", 0.8873, 0.86, 0.0416], ["Ta", 0.2652, 0.5245, 0.4409], ["O", 0.758, 0.3436, 0.0906], ["O", 0.4454, 0.7436, 0.3723], ["Ta", 0.4405, 0.7681, 0.5374], ["O", 0.3356, 0.8739, 0.6081], ["O", 0.6382, 0.4392, 0.334], ["Ta", 0.5775, 0.2652, 0.8173], ["O", 0.4781, 0.7613, 0.1403], ["O", 0.1763, 0.9943, 0.2013], ["O", 0.5341, 0.4905, 0.647], ["O", 0.7132, 0.6341, 0.7852], ["O", 0.8928, 0.6652, 0.3962], ["O", 0.7924, 0.5291, 0.5422], ["O", 0.4207, 0.2026, 0.3354], ["O", 0.9135, 0.0833, 0.7914], ["Ta", 0.9681, 0.1477, 0.6547], ["O", 0.5257, 0.275, 0.9771], ["Ta", 0.1949, 0.5257, 0.7269], ["O", 0.2343, 0.7788, 0.2316], ["O", 0.943, 0.441, 0.4031], ["O", 0.6825, 0.7753, 0.013], ["O", 0.8375, 0.0763, 0.5514], ["Ta", 0.9954, 0.7253, 0.7642], ["O", 0.9716, 0.871, 0.8231], ["Ta", 0.9257, 0.0078, 0.9142], ["O", 0.1704, 0.3743, 0.4267], ["O", 0.5135, 0.7076, 0.6616], ["O", 0.3231, 0.6194, 0.0846], ["O", 0.8071, 0.8712, 0.4415], ["O", 0.9462, 0.6684, 0.8976], ["Ta", 0.8632, 0.7841, 0.3093], ["Ta", 0.2286, 0.9915, 0.5641], ["O", 0.294, 0.48, 0.608], ["O", 0.3131, 0.4128, 0.9977], ["Ta", 0.3724, 0.2794, 0.0388], ["Ta", 0.9416, 0.5923, 0.526], ["O", 0.5324, 0.8842, 0.8623], ["Ta", 0.4042, 0.5392, 0.9737], ["O", 0.8128, 0.2805, 0.4386], ["O", 0.5717, 0.8638, 0.5197], ["Ta", 0.7038, 0.9524, 0.5437], ["O", 0.0928, 0.0153, 0.972], ["O", 0.9206, 0.7272, 0.6202], ["Ta", 0.2825, 0.2325, 0.417], ["O", 0.7778, 0.5538, 0.9978], ["O", 0.3193, 0.5575, 0.8354], ["O", 0.0271, 0.2194, 0.5203], ["O", 0.5426, 0.5007, 0.074], ["O", 0.7806, 0.0603, 0.1775], ["Ta", 0.7328, 0.9308, 0.105], ["Ta", 0.2282, 0.0174, 0.0643], ["O", 0.4224, 0.3221, 0.7529], ["O", 0.7297, 0.8511, 0.2309], ["Ga", 0.7713, 0.4304, 0.4217], ["O", 0.486, 0.6789, 0.915], ["Ta", 0.7252, 0.2086, 0.5446], ["Ta", 0.2617, 0.2378, 0.746], ["O", 0.9896, 0.8631, 0.2827], ["Ga", 0.641, 0.9753, 0.8218], ["Ta", 0.0156, 0.294, 0.3921], ["Ta", 0.6799, 0.4396, 0.9943], ["O", 0.3191, 0.2703, 0.5802], ["O", 0.2952, 0.0938, 0.6851], ["O", 0.3349, 0.9027, 0.0125], ["O", 0.6209, 0.0848, 0.5128], ["Ta", 0.4963, 0.8285, 0.9997], ["O", 0.1802, 0.3911, 0.7735], ["O", 0.1468, 0.2044, 0.3197], ["Ta", 0.5618, 0.6082, 0.7701], ["O", 0.4269, 0.338, 0.1835], ["O", 0.8945, 0.1416, 0.0224], ["O", 0.5914, 0.1175, 0.8055], ["O", 0.8349, 0.2544, 0.6621], ["Ga", 0.146, 0.8935, 0.2973], ["O", 0.5659, 0.9545, 0.0802], ["O", 0.6079, 0.2771, 0.6582], ["O", 0.6531, 0.2302, 0.2323], ["O", 0.7247, 0.9353, 0.6938], ["O", 0.0253, 0.5516, 0.6734], ["O", 0.3143, 0.564, 0.3018], ["O", 0.7192, 0.3263, 0.8705], ["O", 0.398, 0.3977, 0.4351], ["O", 0.1088, 0.5835, 0.4678], ["O", 0.7541, 0.986, 0.9382], ["O", 0.3005, 0.1512, 0.09], ["O", 0.3387, 0.6457, 0.5147], ["O", 0.0926, 0.2106, 0.7401]]}, "run_times": ["r²SCAN and HSE06 on the channel in our DFT code, 2 runs (3 to 12 atoms): 24 to 45 s each on 16 vCPUs (AMD EPYC, Intel Xeon).", "melt, quench and vibrations of the glass with PET-MAD, 6 runs (102 atoms): 1,835 to 2,426 s each on 4 vCPUs (AMD EPYC).", "r²SCAN relaxation of the glass in our DFT code, 6 runs (102 atoms): 229 to 603 s each on 16 vCPUs (AMD EPYC).", "levels of the glass in our DFT code, once with HSE06 and twice with dielectric-dependent PBE0, 6 runs (102 atoms): 253 to 460 s each on 16 vCPUs (AMD EPYC, Intel Xeon).", "melt and quench of the film with PET-MAD, 16 runs (128 atoms): 971 to 2,256 s each on 4 vCPUs (AMD EPYC, Intel Xeon).", "relaxation of the sheet on the film with PET-MAD and D3, 16 runs (164 atoms): 318 to 765 s each on 4 vCPUs (AMD EPYC, Intel Xeon).", "r²SCAN+rVV10 relaxation of the stack in our DFT code, 16 runs (164 atoms): 89 to 148 s each on 16 vCPUs (AMD EPYC)."]}